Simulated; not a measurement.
{"formula": "BaAgPuSe3", "space_group": "Cmcm", "property": "magnetic ground state among collinear orders", "method": {"name": "r²SCAN+rVV10", "program": "dft", "known_error": "On compounds of Ce, Yb and the actinides in our tests, it told rightly whether a magnet has a net moment or is an antiferromagnet in 29 of 41, and gave moments to 30 of 43 that have no magnetic order."}, "notes": ["The moments are spins alone, and a site's is that within a sphere whose radius is about 0.4 of its atom's shortest bond.", "A label such as Se1 counts that element's sites, in the structure's order.", "The values with spin–orbit coupling rest on a further run, with no atom moved and the spins started along c. All the others leave it out. A small change in an actinide's spin doesn't show that the coupling matters little.", "A partly filled 5f shell has several states in r²SCAN, and a calculation can end in one that is up to 0.1 eV per atom above the lowest, with another gap and another ranking of the magnetic orders.", "The moments on plutonium are the spins alone, without the orbital moment, which opposes the spin and is usually as large or larger. The real moments on plutonium, and their order, may be quite different, or they may vanish. With five 5f electrons plutonium's real moment is about 1 μB at most, and with six it is zero, so a larger spin here doesn't mean a larger real moment.", "r²SCAN puts the filled 5f levels of plutonium too high and the empty ones too low, so the real gap may be much wider than r²SCAN's."], "caution": "Some of these results are doubtful; see the notes after them.", "structure": {"cell": {"a": 4.307, "b": 14.157, "c": 10.794}, "sites": [["Ag", "4c", 0, 0.4698, 0.25], ["Ba", "4c", 0, 0.7502, 0.25], ["Pu", "4a", 0, 0, 0], ["Se", "4c", 0, 0.0805, 0.25], ["Se", "8f", 0, 0.3618, 0.053]], "relaxed_in": "r²SCAN+rVV10", "starting_structure": "a calculated one from the Alexandria database"}, "values": {"magnetic_order": "ferromagnetic", "kind_of_order_is_decided_in_this_method": false, "net_moment_μB_per_formula_unit": 5.0, "magnetisation_T": 0.35, "site_moments_μB": {"Pu": 4.84, "Se1": -0.04, "Se2": -0.05}, "with_spin_orbit": {"sizes_of_spin_moments_μB": {"Pu": 4.67}, "net_spin_moment_μB_per_formula_unit": 4.86}, "without_it_on_the_same_k_points": {"sizes_of_spin_moments_μB": {"Pu": 4.84}, "net_spin_moment_μB_per_formula_unit": 5.0}, "list_of_orders": [{"order": "parallel spins", "energy_meV_per_magnetic_atom": 0}, {"order": "spins opposed in none of the Pu–Pu pairs at 4.31 Å, none at 5.40 Å and all at 7.40 Å", "energy_meV_per_magnetic_atom": 0.3}, {"order": "spins opposed in none of the Pu–Pu pairs at 4.31 Å, half at 5.40 Å and none at 7.40 Å", "energy_meV_per_magnetic_atom": 3.9}, {"order": "spins opposed in none of the Pu–Pu pairs at 4.31 Å, half at 5.40 Å and all at 7.40 Å", "energy_meV_per_magnetic_atom": 4.0}, {"order": "spins opposed in all of the Pu–Pu pairs at 4.31 Å, none at 5.40 Å and half at 7.40 Å", "energy_meV_per_magnetic_atom": 10.8}]}, "ground_state": {"method": "r²SCAN+rVV10", "program": "dft", "energy_above_hull_meV_per_atom": 0}, "notes_on_the_results": {"notes": ["By their coarse meshes of k-points, the list's energies can be several meV off.", "The magnetic order is undecided, since the lowest states are too close to rank with confidence. One of them has opposed spins and no net moment, and the values are for another.", "This is the lowest state found from nine collinear starts. The list's distances and energies, per Pu, are from rougher runs with fewer k-points, on the structure relaxed from parallel spins. With the full k-points, and relaxed only where that promised a gain, the best other state lies 0.3 meV per Pu higher. The gap depends on the order: in r²SCAN+rVV10 and on the same k-points, another state, with opposed spins and no net moment, has a gap that is 0.08 eV wider. In the rougher runs, an opposed order at +3.9 meV per Pu has a gap in r²SCAN+rVV10 that is 0.18 eV wider than parallel spins'. The list leaves out further states, from +14.5 up."]}}